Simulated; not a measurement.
{"formula": "WNiP2", "space_group": "P6_3/mmc", "property": "vacancy", "of": {"defect": "P vacancy", "charge": 0}, "method": {"name": "r²SCAN supercell, relaxed in a fixed cell", "program": "dft", "known_error": "In 25 pure metals the vacancy's energy was 0.3 eV from the measured one on average and up to 1.1 eV off; no alloy or metallic compound was checked, and of magnetic compounds only two oxides, whose O vacancies were 0.3 and 0.9 eV too high."}, "notes": ["It is in a supercell of 72 atoms that repeats every 10.0 Å.", "In the compound the chemical potential of P is at most its element's, and wherever it is lower, the vacancy costs less by as much.", "The values leave out spin–orbit coupling."], "caution": "The crystal's structure or ground state is in some doubt; see the notes after the results.", "values": {"formation_energy_with_its_atom_put_in_its_element_eV": 2.15, "the_same_with_no_atom_moved_eV": 2.49, "element_as": "black P (space group Cmce; measured enthalpies usually start from red P or else from white P, which lies higher)", "change_of_net_moment_muB": 0.0}, "structure": {"cell": {"a": 3.331, "c": 11.174}, "sites": [["W", "2b", 0, 0, 0.25], ["Ni", "2a", 0, 0, 0], ["P", "4f", "1/3", "2/3", 0.1127]], "relaxed_in": "r²SCAN", "starting_structure": "a calculated one from the Materials Project"}, "ground_state": {"method": "r²SCAN", "program": "dft", "energy_above_hull_meV_per_atom": 0, "magnetic_order": "none"}, "notes_on_the_results": {"notes": ["Relaxing moves the nearest atoms: 3 Ni by 0.06 Å outwards; 3 W by 0.02 Å outwards.", "A learned potential (PET-OMat) gave DFT its first guess, and found no other low minimum by pushing the atoms around this vacancy.", "The remaining notes are on the crystal's structure and ground state.", "Learned potentials relaxed some other structures of this formula and put them higher, and DFT didn't calculate them, so one may still be lower."]}, "run_times": {"this_property": ["The learned potential PET-OMat, relaxations of a supercell with a vacancy (71 atoms, 1 defect position): 44 s on 16 vCPUs (AMD EPYC).", "r²SCAN relaxation in a fixed cell, 2 runs (3×3×3 k-mesh): 97 s (72 atoms, 4 steps) and 1.9 min (71 atoms, 5 steps) on 16 vCPUs (Intel Xeon).", "r²SCAN single point, 4 runs (71 atoms): from 42 s (3×3×3 k-mesh) to 4.2 min (6×6×6 k-mesh) on 16 vCPUs (Intel Xeon), summing to 8.2 min.", "r²SCAN single point, 2 runs (8 atoms): 7 s (243 k-points) and 24 s (1,944 k-points) on 4 vCPUs (Intel Xeon).", "Together these used 3.4 vCPU-hours.", "Its runs, timed or not, include those on the perfect crystal, but not any shared ones behind its element's energy."]}}